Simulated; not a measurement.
{"formula": "V6CrMn2", "space_group": "C2/m", "property": "orbital make-up of the electronic states", "method": {"name": "r²SCAN, with Löwdin's projections of the states", "program": "our DFT code", "known_error": "In our tests on 61 crystals, our DFT code and VASP agreed within 0.05 eV on a centre and 1 point on a share nine times in ten, but another choice of orbitals often changes a share by 10 to 60% of itself, and typically moves a centre by 0.1 eV, or by 0.3 for an early metal's d and 0.7 for a metal's p."}, "notes": ["Our DFT code projects the states on free atoms' orbitals, made orthogonal by Löwdin's method, and our own script averages over energy, so counts and shares are approximate.", "A shell's centre is the mean energy of the middle 80% of its filled states, over all its element's atoms, and its marks are the means around their 10% and 90% points. Its count includes its share of the bonds, so a formally empty shell has one too.", "Energies are from the Fermi level, and states are counted down to −12 eV, or −17 for V 3d and Cr 3d. A shell may have gaps between its marks, so its centre is a mean and needn't be a level. Weight in a distant band can pull a mark far out, and the centre too.", "Densities of states are of both spins, and are converged to about 5%, except beside narrow peaks and in dips. Those at the Fermi level are averaged over about 0.1 eV, so beside a steep edge they take in its tail.", "The rest of the states lies in shells that aren't named, such as most elements' outer s, or in no orbital, as between the atoms. Most metals' empty p shells aren't projected on, so their neighbours' counts and shares take in part of that weight.", "The remaining notes are on the crystal's structure and ground state.", "r²SCAN puts the magnetic metals Cr, Fe and Co too low in energy beside many of their compounds, so one that has been made can seem unstable, most of all where that element is among its competing phases.", "r²SCAN can give a metal moments that are too large, or that the real one lacks, and can choose the wrong order."], "structure": {"cell": {"a": 9.29, "b": 2.929, "c": 8.901, "beta": 107.3}, "sites": [["V", "4i", 0.0016, 0, 0.3332], ["V", "4i", 0.3327, 0, 0.4431], ["V", "4i", 0.3332, 0, 0.1114], ["Cr", "2a", 0, 0, 0], ["Mn", "4i", 0.3338, 0, 0.78]], "relaxed_in": "r²SCAN", "starting_structure": "a calculated one from the Alexandria database"}, "values": {"filled_shells": {"V 3d": {"electrons_per_atom": 4.0, "centre_eV": -1.47, "lower_mark_eV": -3.2, "upper_mark_eV": -0.3}, "Cr 3d": {"electrons_per_atom": 5.1, "centre_eV": -2.02, "lower_mark_eV": -3.5, "upper_mark_eV": -0.6}, "Mn 3d": {"electrons_per_atom": 5.8, "centre_eV": -2.22, "lower_mark_eV": -3.4, "upper_mark_eV": -0.7}}, "states_at_the_fermi_level_per_eV_per_atom": 0.93, "mean_states_per_eV_per_atom_in_ranges_from_the_fermi_level": {"−1.5 to 0 eV": 1.52, "−0.3 to 0 eV": 1.23, "0 to 0.3 eV": 0.69, "0 to 1.5 eV": 0.8}, "shares_at_the_fermi_level_percent": {"V 3d": 71, "Mn 3d": 9, "Cr 3d": 5, "the rest": 15}, "states_at_the_fermi_level_per_eV_per_atom_of_its_element": {"V 3d": 0.99, "Cr 3d": 0.43, "Mn 3d": 0.39}}, "ground_state": {"method": "r²SCAN", "program": "our DFT code", "energy_above_hull_meV_per_atom": 46, "magnetic_order": "antiferromagnetic"}, "notes_on_the_results": {"notes": ["Within 1.5 eV of the Fermi level the density of states, per eV and atom and averaged over about 0.1 eV, is highest (1.77) at −0.60 eV. Within 1.5 eV of the Fermi level it is lowest (0.31) at +0.65 eV."]}, "run_times": {"this_property": ["Our DFT code, r²SCAN single point with density of states (18 atoms, 576 k-points, 4,232-point k-mesh for the density of states, spin-polarised): 4.4 min on 16 vCPUs (AMD EPYC)."]}}